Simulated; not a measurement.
{"material": "amorphous Ta₅₈Bi₁₉Ti₁₆Ba₇ oxide", "nominal_atomic_percent": {"Ba": 2.24, "Bi": 6.08, "O": 68.0, "Ta": 18.56, "Ti": 5.12}, "how_its_cells_were_made": "The learned potential PET-MAD-S 1.6 cooled 6 melts of about 97 atoms (starting temperature 3900 to 4500 K) at 86 to 99 K/ps, with its pressure corrected to DFT's, to 45% of their starting temperature, and then to 300 K in a few ps. VASP, in r²SCAN+rVV10 without spin, then relaxed each glass's atoms and volume at 0 K. Springs kept the hot anions from pairing. So fast a quench leaves more disorder than a real glass has, and the composition may really crystallise or unmix.", "cell": "Number 4 of 6. One cell's values scatter about the glass's.", "atoms_in_the_cell": {"Ba": 3, "Bi": 6, "O": 67, "Ta": 18, "Ti": 5}, "structure": {"method": "A learned potential's quench, last relaxed in r²SCAN+rVV10 by our DFT code.", "cubic_cell_side_angstrom": 11.243, "positions_angstrom": {"Ba": [[3.13, 8.42, 1.71], [9.31, 2.24, 11.23], [7.82, 10.48, 7.2]], "Bi": [[7.65, 9.8, 0.73], [0.0, 10.16, 10.16], [0.97, 6.89, 9.39], [4.25, 1.5, 8.88], [3.48, 0.2, 4.12], [10.86, 6.87, 2.51]], "O": [[2.6, 6.73, 10.94], [5.48, 0.56, 10.45], [4.19, 5.8, 6.2], [3.94, 10.49, 8.71], [6.33, 5.05, 2.28], [3.65, 11.01, 1.69], [0.73, 2.58, 0.77], [5.14, 3.81, 4.35], [2.59, 10.57, 5.98], [3.22, 4.99, 2.59], [5.3, 6.74, 3.96], [10.98, 6.49, 4.62], [3.89, 6.01, 8.57], [9.73, 2.56, 7.11], [4.51, 9.4, 3.92], [0.42, 4.81, 2.42], [2.31, 4.3, 9.16], [9.09, 0.45, 2.7], [4.46, 2.58, 2.03], [8.21, 7.78, 0.25], [1.53, 6.18, 7.02], [9.16, 5.84, 8.65], [2.65, 6.93, 4.21], [1.85, 8.83, 9.35], [5.31, 9.21, 0.22], [8.29, 1.15, 5.34], [9.72, 8.91, 2.74], [3.54, 8.24, 7.01], [0.91, 8.65, 6.75], [6.79, 8.01, 2.41], [1.76, 1.42, 8.99], [8.92, 6.06, 2.55], [9.89, 10.05, 5.88], [9.98, 0.58, 8.97], [0.73, 10.8, 7.76], [7.23, 10.09, 4.23], [7.65, 2.76, 3.54], [3.19, 1.88, 5.52], [7.57, 3.61, 9.21], [0.77, 9.62, 1.22], [1.88, 2.43, 3.33], [4.26, 3.4, 7.19], [8.04, 5.37, 11.2], [5.65, 1.02, 7.19], [10.75, 3.09, 4.63], [5.55, 1.1, 4.5], [10.73, 6.13, 11.11], [7.34, 10.06, 9.84], [6.78, 3.0, 0.72], [9.78, 10.81, 0.49], [6.22, 8.18, 6.06], [1.31, 3.31, 7.07], [6.52, 5.88, 7.67], [0.48, 1.15, 6.04], [5.58, 8.27, 8.75], [4.87, 3.68, 10.01], [2.41, 4.42, 5.21], [11.15, 2.93, 9.48], [0.36, 11.21, 3.77], [8.84, 4.81, 5.96], [10.29, 8.3, 9.67], [3.17, 1.69, 11.01], [6.36, 0.7, 2.01], [7.01, 3.27, 6.44], [5.46, 5.87, 11.14], [2.61, 4.17, 0.26], [0.95, 8.9, 4.32]], "Ta": [[7.44, 6.4, 1.55], [9.07, 2.99, 5.41], [1.22, 7.29, 5.37], [2.79, 4.74, 7.25], [0.02, 1.53, 7.99], [3.81, 5.38, 10.37], [7.92, 4.76, 7.67], [10.67, 10.39, 2.31], [4.66, 1.05, 0.92], [0.38, 10.35, 5.63], [4.02, 5.44, 4.28], [1.83, 3.78, 2.03], [7.51, 0.65, 3.64], [2.53, 9.65, 7.68], [1.63, 2.82, 10.34], [6.06, 8.52, 4.2], [5.38, 2.43, 5.97], [1.43, 2.68, 5.23]], "Ti": [[5.51, 9.78, 9.84], [6.11, 3.3, 2.62], [5.12, 7.25, 7.36], [9.3, 6.72, 10.3], [6.53, 4.19, 10.64]]}}, "density": {"method": "The volume that VASP's r²SCAN+rVV10 gave after the learned potential's quench.", "known_error": "It was 4% from the measured density (root mean square) in 45 oxide glasses and dense films.", "g_per_cm3": 7.28}, "thermal_conductivity": {"method": "Calculated by the harmonic theory of Allen and Feldman, in r²SCAN+rVV10 without spin, by our plane-wave PAW DFT code. That relaxed the cell's atoms again at its volume, to 0.003 eV/Å, and found its force constants by perturbation theory, at 500 eV and Γ. They were interpolated to 4×4×4 wavevectors, with the long-ranged forces of the Born charges. A mode's diffusivity sums its couplings to the others by the heat flux, and we gave that sum's delta function a Gaussian's standard deviation of 1 meV, which is four spacings of the lower half of the modes. The modes have Bose–Einstein statistics, and the structure is frozen at every temperature. Anharmonicity, the long free paths of sound waves, any electrons' heat and a film's interfaces are left out.", "known_error": "It usually reads low, and it failed its check on films. For about 55 bulk oxide glasses at room temperature, it gave a median 0.8 of the measured value, and 0.65 to 1.1 for eight in ten. About a quarter of those were measured as diffusivities, which we multiplied by our own heat capacities. For 19 oxide and nitride films the median was 0.8 too, but that range was 0.5 to 1.6, and it predicted the changes between one laboratory's films no better than assuming none. In–Zn and In–Ga–Zn oxides read 0.45 to 0.75, and no oxide of Hf or Zr could be checked. Other temperatures are nearly unchecked, and the cold values can be much lower still, as Si₃N₄'s was at 100 K.", "at_300_k_w_per_m_k": 0.67, "along_x_y_and_z_at_300_k_w_per_m_k": [0.607, 0.655, 0.748], "by_temperature_w_per_m_k": {"100 K": 0.351, "150 K": 0.473, "200 K": 0.561, "250 K": 0.624, "300 K": 0.67, "400 K": 0.729, "500 K": 0.762, "600 K": 0.783}}, "dielectric_response": {"method": "Perturbation theory in r²SCAN+rVV10 by our DFT code, on a shifted 2×2×2 mesh, with the ions' part from the harmonic modes at Γ. One soft mode can dominate that part in a cell.", "known_error": "These weren't themselves checked against measurements. In 356 oxide cells both constants were a median 2% above those of a method in VASP, whose static constant erred by about 25% against measured oxides. That one was 1.6 to 1.8 times too high for five of nine films with much La or Zr, and only 0.4 to 0.6 of the four highest measured constants, those of Nb₂O₅, SrTa₂O₆, LaLuO₃ and a bismuth borate.", "electronic_dielectric_constant": 4.5, "static_dielectric_constant": 26.8, "mean_born_charges_e": {"Ba": 2.95, "Bi": 4.49, "O": -2.52, "Ta": 6.02, "Ti": 4.93}}, "run_times": ["r²SCAN+rVV10 relaxation, perturbation theory with a field and Allen–Feldman sums in our DFT code (99 atoms): 618 s on 16 vCPUs (AMD EPYC)."]}